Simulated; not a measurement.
{"formula": "Np2O4F", "space_group": "C2/m", "property": "plasma frequency and Fermi velocity", "method": {"name": "r²SCAN+U (U = 1 eV on Np)", "program": "The DFT code and BoltzTraP2 26.3.1", "known_error": "In our tests on 28 metals, its plasma frequencies missed the measured ones by 13% in the median and were mostly too high, most of all in the magnets Fe and FeSn, at 1.7 and 2.6 times the measured."}, "notes": ["BoltzTraP2 interpolated the bands from 831 irreducible k-points. The sums over the Fermi surface are at 300 K, without spin–orbit coupling. The plasma frequency is Drude's, unscreened. All electrons are taken to have one mean free path λ, which isn't calculated. Correlations that make electrons heavier are left out.", "In reality an actinide's 5f bands are much changed by spin–orbit coupling and by correlation, which are left out, so these figures are only a rough guide wherever those bands reach the Fermi level.", "These figures depend on the U, and this method can leave a real Mott insulator metallic.", "These are the figures of the magnetic order that is given, and can change much with that order.", "The remaining notes are on the crystal's structure and ground state.", "The ground state's moments on neptunium are the spins alone, without the orbital moments that spin–orbit coupling brings. The real moments on neptunium, and their order, may be quite different, or they may vanish.", "An order of f orbitals can distort a crystal far more here than it really does.", "r²SCAN+U can choose the wrong magnetic order, or give one to a crystal that really has none."], "caution": "Some of these results are doubtful; see the notes after them.", "values": {"plasma_frequency_eV": 1.87, "rms_fermi_velocity_1e5_m_per_s": 3.55, "resistivity_times_mean_free_path_1e-16_ohm_m2": 50.0, "lowest_plasma_frequency_eV": 0.0, "highest_plasma_frequency_eV": 3.22, "resistivity_times_mean_free_path_along_best_axis_1e-16_ohm_m2": 16.8, "resistivity_times_mean_free_path_along_worst_axis_1e-16_ohm_m2": null}, "structure": {"cell": {"a": 6.68, "b": 3.665, "c": 8.208, "beta": 108.66}, "sites": [["Np", "4i", 0.0951, 0, 0.292], ["O", "4i", 0.2021, 0, 0.5998], ["O", "4i", 0.4025, 0, 0.2188], ["F", "2a", 0, 0, 0]], "relaxed_in": "r²SCAN+U (U = 1 eV on Np)", "starting_structure": "a calculated one from the Alexandria database"}, "ground_state": {"method": "r²SCAN+U", "program": "dft", "energy_above_hull_meV_per_atom": 89, "magnetic_order": "antiferromagnetic", "kind_of_order_is_decided_in_this_method": false}, "notes_on_the_results": {"notes": ["The plasma frequency is 3.22 eV along b, 0.33 along a and 0.00 normal to the ab plane, with a root mean square of 1.87. On their own k-mesh, these sums have 0.14 states per eV and atom at the Fermi level.", "The resistivity times λ is 16.8 × 10⁻¹⁶ Ω m² along b, 1700 along a and over 100000 normal to the ab plane, with a harmonic mean of 50.0. A product of over 999 isn't given as a value, since it is only rough, and the k-mesh's noise can make it far too low.", "A plasma frequency under 0.2 eV may be mostly the k-mesh's noise.", "Its free electrons move almost only along one direction. Such a metal often opens a gap by a Peierls distortion, which needs a larger cell or less symmetry than the relaxation allows.", "The remaining notes are on the crystal's structure and ground state.", "The crystal's relaxation began in space group R-3m with 7 atoms in the primitive cell, and didn't keep that symmetry.", "The magnetic order is undecided, since the lowest states are too close to rank with confidence.", "The crystal comes out as a metal with its U, which suits insulators: a U favours moments, and an order of charges or orbitals that would open a gap can be missed."]}, "run_times": {"this_property": ["r²SCAN+U single point with band energies, 6 runs (14 atoms, 480 k-points, spin-polarised): from 97 s (bands at 307 k-points) to 4.0 min (bands at 416 k-points) on 16 vCPUs, summing to 17 min.", "BoltzTraP2, band interpolation and Boltzmann transport, 3 runs (14 atoms, 4 bands): from 3 s (121 irreducible k-points) to 5 s (831 irreducible k-points) on 4 vCPUs (AMD EPYC), summing to 12 s.", "Together these used 4.6 vCPU-hours."]}}